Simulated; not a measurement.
{"formula": "SrZnSn", "space_group": "P6_3/mmc", "property": "Raman spectrum", "method": {"name": "harmonic modes at Γ, from force constants by perturbation theory in r²SCAN", "program": "The DFT code, with our own scripts for the modes and their symmetries", "known_error": "In our tests on 8 metals, half of 23 measured Raman lines were met within 2.1%, but three were 13 to 15% off."}, "notes": ["The lines' areas aren't calculated.", "The k-points can move a metal's low modes far: in our tests a denser mesh raised one by half in one metal, and made a large imaginary one real in another.", "The values leave out spin–orbit coupling."], "caution": "Some of these results are doubtful; see the notes after them.", "values": {"lines_allowed_by_symmetry": 2, "strongest_line_cm-1": null, "strongest_line_percent_of_area": null, "strongest_line_efficiency_1e-9_per_cm_per_sr": null, "total_efficiency_1e-9_per_cm_per_sr": null, "lines": [{"frequency_cm-1": 61, "symmetry": "E2g", "kinetic_energy_and_motion": "Sn 63%, Zn 37%"}, {"frequency_cm-1": 193, "symmetry": "E2g", "kinetic_energy_and_motion": "Zn 63%, Sn 37%"}], "optical_modes_by_where_symmetry_allows_them": {"Raman": "2E2g", "infrared": "2A2u + 2E1u", "neither Raman nor infrared": "2B1g + B2u + E2u"}}, "structure": {"cell": {"a": 4.605, "c": 9.216}, "sites": [["Sr", "2a", 0, 0, 0], ["Zn", "2c", "1/3", "2/3", 0.25], ["Sn", "2d", "1/3", "2/3", 0.75]], "relaxed_in": "r²SCAN", "starting_structure": "a calculated one from the Materials Project"}, "ground_state": {"method": "r²SCAN", "program": "dft", "energy_above_hull_meV_per_atom": 0, "magnetic_order": "none"}, "notes_on_the_results": {"notes": ["In r²SCAN the crystal has no gap, so any laser would be in resonance.", "A separate calculation of its harmonic spectrum, by frozen waves, found no imaginary mode at its own wavevectors.", "The remaining notes are on the crystal's structure and ground state.", "Learned potentials relaxed some other structures of this formula and put them higher, and DFT didn't calculate them, so one may still be lower."]}, "run_times": {"this_property": ["r²SCAN DFPT Γ-point phonons with their ground state (6 atoms, 726 k-points): 2.8 min on 16 vCPUs (AMD EPYC)."]}}